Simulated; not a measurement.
{"formula": "Hf3Zr3AlSb2", "space_group": "P-62m", "property": "relaxed structure and formation energy", "method": {"name": "r²SCAN", "program": "dft", "known_error": "On compounds other than oxides and halides in our tests, it missed measured formation enthalpies by 0.06 eV per atom and volumes by 1.6% on average. Its competing phases and elements may have used any of our builds. Put on one zero, their energies agreed within 0.13 meV per atom in nine of ten, but about one magnetic run in fifty ended in another state."}, "notes": ["A learned potential took the relaxation's first steps, and DFT finished it. No distortion of lower symmetry was looked for, except any that an order of spins or orbitals brings, so the crystal may be unstable against one.", "The values with spin–orbit coupling rest on a further run, with no atom moved. All the others leave it out.", "The hull is built from a list of measured and predicted phases of these elements, in the same method. Most of those were relaxed by a learned potential and then loosely by DFT, which in a few left the potential's cell as it was.", "In our tests the cohesive energies of 22 transition metals missed by 0.4 eV per atom on average, and a compound carries its elements' errors in proportion.", "The states at the Fermi level are averaged over about 0.1 eV.", "The formation energy is relative to hcp Hf, ω-Zr (lower in r²SCAN than its usual form), fcc Al and rhombohedral Sb."], "structure": {"cell": {"a": 7.59, "c": 3.94}, "sites": [["Hf", "3f", 0.3985, 0, 0], ["Zr", "3g", 0.7542, 0, 0.5], ["Al", "1a", 0, 0, 0], ["Sb", "2d", "1/3", "2/3", 0.5]], "relaxed_in": "r²SCAN", "before_relaxation": {"source": "a calculated one from the Open Quantum Materials Database", "space_group": "P-62m", "cell": {"a": 7.625, "c": 3.925}, "sites": [["Hf", "3f", 0.3984, 0, 0], ["Zr", "3g", 0.7529, 0, 0.5], ["Al", "1a", 0, 0, 0], ["Sb", "2d", "1/3", "2/3", 0.5]]}}, "values": {"formation_energy_eV_per_atom": -0.547, "energy_above_hull_meV_per_atom": 95, "cohesive_energy_eV_per_atom": 5.53, "band_gap_eV": 0.0, "states_at_fermi_level_per_eV_per_atom": 0.27, "unenhanced_sommerfeld_coefficient_mJ_per_K2_per_mol_of_atoms": 0.63, "density_g_per_cm3": 9.12, "volume_Å3_per_atom": 21.84, "magnetic_order": "none", "formation_energy_with_spin_orbit_eV_per_atom": -0.546, "band_gap_with_spin_orbit_eV": 0.0, "states_at_fermi_level_with_spin_orbit_per_eV_per_atom": 0.27, "dimensions_of_bonding": 3, "is_polar": false, "nearest_neighbours_Å": {"Zr–Al": 2.71, "Zr–Sb": 2.92, "Hf–Al": 3.02}, "neighbours": {"Hf": "1 Al at 3.02 Å, 4 Sb at 3.05 Å and 6 Zr (4 at 3.30 and 2 at 3.34 Å)", "Zr": "2 Al at 2.71 Å, 2 Sb at 2.92 Å, 2 Zr at 3.23 Å and 6 Hf (4 at 3.30 and 2 at 3.34 Å)", "Al": "6 Zr at 2.71 Å and 3 Hf at 3.02 Å", "Sb": "3 Zr at 2.92 Å and 6 Hf at 3.05 Å"}, "shortest_distances_of_other_pairs_Å": {"Hf–Hf": 3.94, "Al–Al": 3.94, "Sb–Sb": 3.94}, "lowest_mixture_of_other_formulas": [{"formula": "Zr5AlSb2", "space_group": "I4/mcm", "share_of_atoms": 0.533, "formation_energy_eV_per_atom": -0.755, "structure_is_from": "our own calculations"}, {"formula": "Hf3Sb", "space_group": "I-4", "share_of_atoms": 0.356, "formation_energy_eV_per_atom": -0.439, "structure_is_from": "the Materials Project"}, {"formula": "Hf4Al3", "space_group": "P6/mmm", "share_of_atoms": 0.104, "formation_energy_eV_per_atom": -0.446, "structure_is_from": "the Materials Project"}, {"formula": "Hf", "share_of_atoms": 0.007}], "energy_above_that_mixture_meV_per_atom": 57}, "notes_on_the_results": {"notes": ["The crystal lies 95 meV per atom above another structure of this formula, one from OQMD in space group P-62m too but with its atoms arranged differently. That structure has a formation energy of −0.642 eV per atom and 21.8 Å³ per atom, and is listed with 9 atoms in its primitive cell. On its own mesh of k-points, that structure's gap is zero in r²SCAN.", "No lower state came from starting with parallel spins."]}, "run_times": {"relaxation_and_ground_state": ["The learned potential PET-MAD, first guess at the structure, which DFT may not use (9 atoms): 10 s on 4 vCPUs (AMD EPYC).", "r²SCAN single point, 5 runs (9 atoms): from 8 s (54 k-points, spin-polarised) to 42 s (637 k-points) on 4 vCPUs, summing to 1.7 min.", "r²SCAN relaxation (9 atoms, 250 k-points, 5 steps): 26 s on 4 vCPUs (AMD EPYC).", "r²SCAN single point with band energies (9 atoms, 270 k-points, bands at 128 k-points): 19 s on 16 vCPUs (Intel Xeon).", "r²SCAN single point with density of states (9 atoms, 128 k-points, 1,024-point k-mesh for the density of states): 39 s on 4 vCPUs (Intel Xeon).", "r²SCAN+SOC single point with density of states (9 atoms, 128 k-points, 1,024-point k-mesh for the density of states): 49 s on 16 vCPUs (Intel Xeon).", "Together these used 30 vCPU-minutes."]}}